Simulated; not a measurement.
{"formula": "C6H2CdN2O4", "space_group": "P2_1/c", "property": "spin–orbit splittings at the band edges", "method": {"name": "r²SCAN with spin–orbit coupling", "program": "dft", "known_error": "In our tests on 11 semiconductors with no atom heavier than tellurium, r²SCAN's split-off energies were typically 5% under the measured ones (in Carrier and Wei, arXiv:cond-mat/0403409), while its gaps are usually too narrow, and its spin splittings have had only one test against measurement (Sakano et al., arXiv:1205.3005)."}, "notes": ["The bands, and so the gap, were made self-consistent with spin–orbit coupling, with no atom moved.", "The crystal has an inversion, which with time reversal keeps every level twofold, so no band's spins are split.", "Coordinates of k are in the reciprocal axes of the conventional cell.", "The remaining notes are on the crystal's structure and ground state.", "The gap in r²SCAN+rVV10 is typically 20 to 30% too narrow, by our tests."], "values": {"r²SCAN_gap_without_the_coupling_eV": 2.45, "r²SCAN_gap_with_the_coupling_eV": 2.45, "valence_top_at": "Γ", "conduction_bottom_at": "near k = (0.04, 0.5, 0.08)", "valence_spin_splitting_meV": 0, "valence_spin_splitting_coefficient_α_eV_Å": 0, "conduction_spin_splitting_meV": 0, "conduction_spin_splitting_coefficient_α_eV_Å": 0}, "structure": {"cell": {"a": 10.407, "b": 5.446, "c": 11.738, "beta": 103.64}, "sites": [["Cd", "4e", 0.2316, 0.2416, 0.2639], ["C", "4e", 0.0225, 0.6919, 0.4364], ["C", "4e", 0.049, 0.5947, 0.8634], ["C", "4e", 0.1213, 0.5994, 0.5274], ["C", "4e", 0.3807, 0.7297, 0.2819], ["C", "4e", 0.4444, 0.6116, 0.3982], ["C", "4e", 0.4446, 0.2101, 0.0253], ["O", "4e", 0.0435, 0.0169, 0.7163], ["O", "4e", 0.1654, 0.5111, 0.8911], ["O", "4e", 0.3143, 0.5929, 0.204], ["O", "4e", 0.3991, 0.5438, 0.7728], ["N", "4e", 0.0978, 0.0916, 0.0899], ["N", "4e", 0.3905, 0.097, 0.9249], ["H", "4e", 0.2177, 0.6849, 0.5515], ["H", "4e", 0.3985, 0.1225, 0.5463]], "relaxed_in": "r²SCAN+rVV10", "starting_structure": "a measured one from the Crystallography Open Database"}, "ground_state": {"method": "r²SCAN+rVV10", "program": "dft", "energy_above_hull_meV_per_atom": 202, "magnetic_order": "none"}, "notes_on_the_results": {"notes": ["Without the coupling, neither edge is a threefold level that lies clear of the other bands, so no split-off energy is given."]}, "run_times": {"this_property": ["r²SCAN single point, 2 runs (60 atoms): 12 s (18 k-points) and 22 s (72 k-points) on 16 vCPUs (AMD EPYC).", "r²SCAN single point with band energies, 2 runs (60 atoms, 18 k-points): 18 s (bands at 21 k-points) and 19 s (bands at 46 k-points) on 16 vCPUs (AMD EPYC).", "r²SCAN+SOC single point with band energies (60 atoms, 18 k-points, with a search for the band edges over many further k-points): 38 s on 16 vCPUs (AMD EPYC).", "Together these used 29 vCPU-minutes."]}}